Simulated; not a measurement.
{"formula": "La4IrAsTe2", "space_group": "P2/m", "property": "relaxed structure and formation energy", "method": {"name": "r²SCAN+rVV10", "program": "dft", "known_error": "On compounds with a large volume per atom in our tests, it missed measured formation enthalpies by 0.06 eV per atom and volumes by 1.7% on average. Its competing phases and elements may have used any of our builds. Put on one zero, their energies agreed within 0.13 meV per atom in nine of ten, but about one magnetic run in fifty ended in another state."}, "notes": ["A learned potential took the relaxation's first steps, and DFT finished it. No distortion of lower symmetry was looked for, except any that an order of spins or orbitals brings, so the crystal may be unstable against one.", "The values with spin–orbit coupling rest on a further run, with no atom moved and the spins started along c. All the others leave it out.", "The hull is built from a list of measured and predicted phases of these elements, in the same method. Most of those were relaxed by a learned potential and then loosely by DFT, which in a few left the potential's cell as it was.", "In our tests the cohesive energies of 22 transition metals missed by 0.4 eV per atom on average, and a compound carries its elements' errors in proportion.", "The states at the Fermi level are averaged over about 0.1 eV.", "A label such as La1 counts that element's sites, in the structure's order.", "The formation energy is relative to double hcp La, fcc Ir, grey As and trigonal Te.", "Our list of phases has no other structure of this formula, so none was compared."], "caution": "Some of these results are doubtful; see the notes after them.", "values": {"formation_energy_eV_per_atom": -1.575, "energy_above_hull_meV_per_atom": 34, "cohesive_energy_eV_per_atom": 5.65, "band_gap_eV": 0.0, "states_at_fermi_level_per_eV_per_atom": 0.57, "unenhanced_sommerfeld_coefficient_mJ_per_K2_per_mol_of_atoms": 1.35, "density_g_per_cm3": 7.17, "volume_Å3_per_atom": 31.18, "magnetic_order": "ferromagnetic", "kind_of_order_is_decided_in_this_method": false, "net_moment_μB_per_formula_unit": 0.52, "formation_energy_with_spin_orbit_eV_per_atom": -1.566, "band_gap_with_spin_orbit_eV": 0.0, "states_at_fermi_level_with_spin_orbit_per_eV_per_atom": 0.61, "dimensions_of_bonding": 3, "is_polar": false, "nearest_neighbours_Å": {"La–Ir": 2.79, "La–As": 3.01, "La–Te": 3.24}, "neighbours": {"La1": "1 Ir at 2.79 Å, 2 As at 3.08 Å, 3 Te (2 at 3.29 and 1 at 3.44 Å) and 2 La at 4.03 Å", "La2": "1 As at 3.01 Å, 2 Ir at 3.03 Å, 3 Te (1 at 3.24 and 2 at 3.32 Å) and 2 La at 4.03 Å", "Ir": "6 La (2 at 2.79 and 4 at 3.03 Å) [octahedron]", "As": "6 La (2 at 3.01 and 4 at 3.08 Å)", "Te1": "6 La (2 at 3.24 and 4 at 3.29 Å)", "Te2": "6 La (4 at 3.32 and 2 at 3.44 Å)"}, "lowest_mixture_of_other_formulas": [{"formula": "La2AsTe", "space_group": "R-3m", "share_of_atoms": 0.5, "formation_energy_eV_per_atom": -1.906, "structure_is_from": "Alexandria"}, {"formula": "La6IrTe5", "space_group": "C2/m", "share_of_atoms": 0.3, "formation_energy_eV_per_atom": -1.688, "structure_is_by_analogy": true}, {"formula": "LaIr", "space_group": "P6_3/mmc", "share_of_atoms": 0.2, "formation_energy_eV_per_atom": -0.748, "structure_is_from": "Alexandria"}], "energy_above_that_mixture_meV_per_atom": 34}, "structure": {"cell": {"a": 7.602, "b": 4.371, "c": 7.868, "beta": 107.37}, "sites": [["La", "2m", 0.239, 0, 0.7905], ["La", "2n", 0.2372, 0.5, 0.22], ["Ir", "1a", 0, 0, 0], ["As", "1e", 0.5, 0.5, 0], ["Te", "1f", 0, 0.5, 0.5], ["Te", "1g", 0.5, 0, 0.5]], "relaxed_in": "r²SCAN+rVV10", "before_relaxation": {"source": "a calculated one from the Alexandria database", "space_group": "P2/m", "cell": {"a": 7.644, "b": 4.374, "c": 7.893, "beta": 107.8}, "sites": [["La", "2m", 0.2445, 0, 0.7861], ["La", "2n", 0.2329, 0.5, 0.2162], ["Ir", "1a", 0, 0, 0], ["As", "1e", 0.5, 0.5, 0], ["Te", "1f", 0, 0.5, 0.5], ["Te", "1g", 0.5, 0, 0.5]]}}, "notes_on_the_results": {"notes": ["Through its 2 As and 3 Te, La1 shares edges with 8 La, and corners with 9 La (La–As/Te–La 80 to 180°). Through its 1 As and 3 Te, La2 shares edges with 5 La, and corners with 10 La (La–As/Te–La 80 to 180°). That count leaves out Ir.", "The magnetic order is undecided, since the lowest states are too close to rank with confidence. DFT often gives a metal weak moments that the real one lacks, so this one's may not be real."]}, "run_times": {"relaxation_and_ground_state": ["The learned potential PET-MAD, first guess at the structure, which DFT may not use (8 atoms): 13 s on 4 vCPUs (AMD EPYC).", "r²SCAN+rVV10 single point, 2 runs (8 atoms): 19 s (36 k-points, spin-polarised) and 19 s (140 k-points, light settings) on 4 vCPUs.", "r²SCAN+rVV10 single point, 11 runs: from 9 s (8 atoms, 140 k-points, spin-polarised, light settings) to 52 s (16 atoms, 64 k-points, spin-polarised, light settings) on 16 vCPUs (AMD EPYC), summing to 3.5 min.", "r²SCAN+rVV10 relaxation, 4 runs (8 atoms): from 14 s (144 k-points, 5 steps) to 36 s (144 k-points, spin-polarised, 7 steps) on 16 vCPUs (AMD EPYC), summing to 1.8 min.", "r²SCAN+rVV10 single point with band energies (8 atoms, 384 k-points, bands at 270 k-points, spin-polarised): 47 s on 16 vCPUs (AMD EPYC).", "r²SCAN+rVV10 single point with density of states (8 atoms, 80 k-points, 640-point k-mesh for the density of states, spin-polarised): 22 s on 16 vCPUs (AMD EPYC).", "r²SCAN+rVV10+SOC single point with density of states (8 atoms, 80 k-points, 640-point k-mesh for the density of states): 57 s on 16 vCPUs (AMD EPYC).", "Together these used 2.0 vCPU-hours."]}}